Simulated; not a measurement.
{"formula": "Y4MgS2", "space_group": "Cmcm", "property": "Bader charges", "method": {"name": "r²SCAN+rVV10, with Bader's analysis of the density", "program": "our DFT code", "known_error": "In our tests on over 100 crystals, our DFT code's and VASP's mean charges of an element differed by 0.01 e in the median, and by about 0.3 e at most, in perchlorates, where our DFT code's match a calculation with all the electrons."}, "notes": ["Sites are numbered by element in the order of the structure's list, and are given only where an element's atoms differ by 0.05 e or more.", "A Bader charge is not an oxidation state: in a salt it's usually smaller, and in an alloy it also counts how the atoms share the space.", "Our own script averages the atoms' charges, and gives any maximum of the density on a bond between two like atoms of a non-metal or metalloid to those atoms."], "caution": "Some of these results are doubtful; see the notes after them.", "values": {"mean_charges_e": null}, "structure": {"cell": {"a": 3.966, "b": 13.107, "c": 13.642}, "sites": [["Y", "4a", 0, 0, 0], ["Y", "4c", 0, 0.4237, 0.25], ["Y", "8f", 0, 0.2639, 0.6143], ["Mg", "4c", 0, 0.1073, 0.25], ["S", "8f", 0, 0.3661, 0.0576]], "relaxed_in": "r²SCAN+rVV10", "starting_structure": "a calculated one from the Alexandria database"}, "ground_state": {"method": "r²SCAN+rVV10", "program": "our DFT code", "energy_above_hull_meV_per_atom": 22, "magnetic_order": "ferromagnetic", "kind_of_order_is_decided_in_this_method": false}, "notes_on_the_results": {"notes": ["A run for this analysis departs from the ground state's: a moment differs by 0.34 μB. So one of the two isn't converged, or they are in different states. For that reason its figures, which follow, don't count as the crystal's values.", "Bader charges, in e, as each element's mean: Y +1.31, Mg −1.46 and S −1.80.", "The density has maxima away from the nuclei, whose 0.18 electrons per formula unit belong to no atom.", "Where an element's atoms differ, their charges by site are: Y1 +1.53, Y2 +1.11 and Y3 +1.30.", "The atoms' regions have mean volumes, in Å³, of: Y 20.6, Mg 38.0 and S 27.5.", "The remaining notes are on the crystal's structure and ground state.", "The magnetic order is undecided, since the lowest states are too close to rank with confidence. DFT often gives a metal weak moments that the real one lacks, so this one's may not be real."]}, "run_times": {"this_property": ["Our DFT code, r²SCAN+rVV10 single point with Bader charges, 2 runs (14 atoms, 324 k-points, spin-polarised): 74 s to 1.8 min each on 16 vCPUs."]}}